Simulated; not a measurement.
{"material": "amorphous In₅₉Zn₄₁ oxide", "nominal_atomic_percent": {"In": 25.71, "O": 56.43, "Zn": 17.86}, "how_its_cells_were_made": "The learned potential PET-MAD-S 1.6 cooled 6 melts of about 101 atoms (starting temperature 2900 to 3500 K) at 64 to 200 K/ps, with its pressure corrected to DFT's, to 45% of their starting temperature, and then to 300 K in a few ps. VASP, in r²SCAN+rVV10 without spin, then relaxed each glass's atoms and volume at 0 K. Springs kept the hot anions from pairing. So fast a quench leaves more disorder than a real glass has, and the composition may really crystallise or unmix.", "cell": "Number 3 of 6. One cell's values scatter about the glass's.", "atoms_in_the_cell": {"In": 26, "O": 57, "Zn": 18}, "structure": {"method": "A learned potential's quench, last relaxed in r²SCAN+rVV10 by our DFT code.", "cubic_cell_side_angstrom": 10.976, "positions_angstrom": {"In": [[5.06, 6.77, 0.12], [0.03, 3.76, 1.9], [9.41, 9.17, 7.18], [5.81, 5.95, 4.05], [0.8, 3.48, 7.1], [6.43, 9.52, 5.97], [1.91, 4.7, 10.76], [7.63, 2.67, 1.72], [1.16, 7.26, 6.89], [1.87, 5.19, 4.29], [7.88, 5.79, 1.58], [0.87, 9.07, 4.13], [0.39, 7.18, 1.65], [3.73, 4.24, 8.2], [6.99, 6.56, 8.07], [10.36, 1.85, 4.21], [6.12, 9.35, 9.39], [3.28, 10.07, 8.14], [9.32, 4.94, 4.62], [6.97, 1.96, 4.78], [8.94, 3.63, 9.92], [6.06, 1.37, 7.96], [4.18, 0.17, 3.55], [10.35, 10.77, 1.77], [4.48, 3.56, 2.28], [2.64, 9.71, 0.43]], "O": [[2.72, 3.29, 1.12], [8.72, 3.06, 5.36], [7.08, 3.15, 8.68], [9.89, 3.41, 8.05], [3.27, 7.72, 0.42], [0.32, 1.67, 2.23], [6.09, 10.91, 4.32], [3.11, 8.42, 6.94], [6.36, 3.5, 3.38], [1.9, 3.5, 8.96], [4.43, 2.28, 9.11], [4.22, 4.95, 10.27], [7.86, 6.32, 3.7], [8.37, 9.16, 5.29], [6.68, 8.18, 0.09], [5.3, 5.34, 7.25], [0.87, 6.58, 10.63], [4.0, 4.89, 3.98], [10.51, 10.71, 3.94], [2.01, 7.16, 4.9], [9.74, 10.02, 10.88], [8.55, 5.72, 9.19], [1.74, 9.19, 9.39], [7.95, 5.57, 6.4], [0.06, 1.73, 6.17], [5.45, 7.72, 5.19], [2.22, 0.78, 7.71], [5.25, 10.39, 7.45], [7.46, 8.62, 7.81], [0.04, 5.4, 6.2], [1.4, 5.43, 2.18], [10.61, 7.36, 3.64], [10.34, 7.45, 8.06], [6.79, 0.31, 9.75], [0.24, 3.83, 4.07], [9.93, 10.95, 8.26], [5.73, 5.89, 1.9], [9.38, 7.02, 0.8], [7.36, 4.3, 0.25], [3.63, 2.13, 3.68], [2.47, 6.15, 8.2], [0.38, 9.25, 6.24], [5.27, 7.43, 8.99], [3.67, 0.21, 1.55], [2.61, 4.03, 6.23], [8.65, 9.43, 2.38], [7.64, 0.77, 6.57], [10.8, 4.13, 10.88], [1.55, 0.58, 10.75], [8.91, 1.9, 0.21], [5.64, 2.32, 0.92], [4.27, 10.25, 10.04], [9.05, 4.23, 2.5], [5.58, 2.67, 6.23], [2.84, 9.81, 4.29], [0.99, 9.23, 1.83], [8.42, 1.37, 3.22]], "Zn": [[2.48, 1.7, 9.43], [10.06, 6.73, 9.91], [0.28, 10.44, 9.65], [2.34, 7.38, 9.69], [9.18, 1.85, 7.08], [6.88, 4.02, 6.91], [4.0, 3.17, 5.23], [0.72, 0.08, 6.81], [5.75, 3.56, 10.25], [8.69, 0.46, 9.94], [9.6, 5.46, 7.53], [2.14, 1.51, 1.47], [8.29, 10.55, 3.9], [8.38, 8.75, 0.62], [3.63, 8.25, 5.03], [8.82, 8.0, 3.74], [4.18, 6.94, 7.43], [5.01, 0.81, 10.94]]}}, "density": {"method": "The volume that VASP's r²SCAN+rVV10 gave after the learned potential's quench.", "known_error": "It was 4% from the measured density (root mean square) in 45 oxide glasses and dense films.", "g_per_cm3": 6.37}, "thermal_conductivity": {"method": "Calculated by the harmonic theory of Allen and Feldman, in r²SCAN+rVV10 without spin, by our plane-wave PAW DFT code. That relaxed the cell's atoms again at its volume, to 0.003 eV/Å, and found its force constants by perturbation theory, at 500 eV and Γ. They were interpolated to 4×4×4 wavevectors, with the long-ranged forces of the Born charges. A mode's diffusivity sums its couplings to the others by the heat flux, and we gave that sum's delta function a Gaussian's standard deviation of 0.95 meV, which is four spacings of the lower half of the modes. The modes have Bose–Einstein statistics, and the structure is frozen at every temperature. Anharmonicity, the long free paths of sound waves, any electrons' heat and a film's interfaces are left out.", "known_error": "It usually reads low, and it failed its check on films. For about 55 bulk oxide glasses at room temperature, it gave a median 0.8 of the measured value, and 0.65 to 1.1 for eight in ten. About a quarter of those were measured as diffusivities, which we multiplied by our own heat capacities. For 19 oxide and nitride films the median was 0.8 too, but that range was 0.5 to 1.6, and it predicted the changes between one laboratory's films no better than assuming none. In–Zn and In–Ga–Zn oxides read 0.45 to 0.75, and no oxide of Hf or Zr could be checked. Other temperatures are nearly unchecked, and the cold values can be much lower still, as Si₃N₄'s was at 100 K.", "at_300_k_w_per_m_k": 0.799, "along_x_y_and_z_at_300_k_w_per_m_k": [0.826, 0.745, 0.826], "by_temperature_w_per_m_k": {"100 K": 0.462, "150 K": 0.601, "200 K": 0.695, "250 K": 0.757, "300 K": 0.799, "400 K": 0.848, "500 K": 0.874, "600 K": 0.889}}, "dielectric_response": {"method": "Perturbation theory in r²SCAN+rVV10 by our DFT code, on a shifted 2×2×2 mesh, with the ions' part from the harmonic modes at Γ. One soft mode can dominate that part in a cell.", "known_error": "These weren't themselves checked against measurements. In 356 oxide cells both constants were a median 2% above those of a method in VASP, whose static constant erred by about 25% against measured oxides. That one was 1.6 to 1.8 times too high for five of nine films with much La or Zr, and only 0.4 to 0.6 of the four highest measured constants, those of Nb₂O₅, SrTa₂O₆, LaLuO₃ and a bismuth borate.", "electronic_dielectric_constant": 4.53, "static_dielectric_constant": 14.6, "mean_born_charges_e": {"In": 3.24, "O": -2.13, "Zn": 2.08}}, "notes_on_the_results": {"remarks": ["1 of the 6 melts showed Bragg peaks at first, and ended amorphous only when cooled again, faster."]}, "run_times": ["r²SCAN+rVV10 relaxation, perturbation theory with a field and Allen–Feldman sums in our DFT code (101 atoms): 1,021 s on 16 vCPUs (Intel Xeon)."]}